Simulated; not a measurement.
{"formula": "MgInGe", "space_group": "P-62m", "property": "orbital make-up of the electronic states", "method": {"name": "r²SCAN, with Löwdin's projections of the states", "program": "our DFT code", "known_error": "In our tests on 61 crystals, our DFT code and VASP agreed within 0.05 eV on a centre and 1 point on a share nine times in ten, but another choice of orbitals often changes a share by 10 to 60% of itself, and typically moves a centre by 0.1 eV, or by 0.3 for an early metal's d and 0.7 for a metal's p."}, "notes": ["Our DFT code projects the states on free atoms' orbitals, made orthogonal by Löwdin's method, and our own script averages over energy, so counts and shares are approximate.", "A shell's centre is the mean energy of the middle 80% of its filled states, over all its element's atoms, and its marks are the means around their 10% and 90% points. Its count includes its share of the bonds, so a formally empty shell has one too.", "Energies are from the Fermi level, and states are counted down to −17 eV. A shell may have gaps between its marks, so its centre is a mean and needn't be a level. Weight in a distant band can pull a mark far out, and the centre too.", "Densities of states are of both spins, and are converged to about 5%, except beside narrow peaks and in dips. Those at the Fermi level are averaged over about 0.1 eV, so beside a steep edge they take in its tail.", "The rest of the states lies in shells that aren't named, such as most elements' outer s, or in no orbital, as between the atoms. Most metals' empty p shells aren't projected on, so their neighbours' counts and shares take in part of that weight.", "These states are calculated without spin–orbit coupling, which would split In 5p."], "structure": {"cell": {"a": 7.277, "c": 4.248}, "sites": [["Mg", "3f", 0.2585, 0, 0], ["In", "3g", 0.5877, 0, 0.5], ["Ge", "1b", 0, 0, 0.5], ["Ge", "2c", "1/3", "2/3", 0]], "relaxed_in": "r²SCAN", "starting_structure": "a calculated one from the Alexandria database"}, "values": {"filled_shells": {"In 5s": {"electrons_per_atom": 1.4, "centre_eV": -4.87, "lower_mark_eV": -9.0, "upper_mark_eV": -1.0}, "In 5p": {"electrons_per_atom": 1.9, "centre_eV": -4.21, "lower_mark_eV": -9.6, "upper_mark_eV": -0.9}, "Ge 4s": {"electrons_per_atom": 1.6, "centre_eV": -8.44, "lower_mark_eV": -10.4, "upper_mark_eV": -3.4}, "Ge 4p": {"electrons_per_atom": 3.4, "centre_eV": -3.02, "lower_mark_eV": -6.1, "upper_mark_eV": -0.9}}, "states_at_the_fermi_level_per_eV_per_atom": 0.3, "mean_states_per_eV_per_atom_in_ranges_from_the_fermi_level": {"−1.5 to 0 eV": 0.33, "−0.3 to 0 eV": 0.26, "0 to 0.3 eV": 0.34, "0 to 1.5 eV": 0.37}, "shares_at_the_fermi_level_percent": {"In 5p": 32, "Ge 4p": 28, "In 5s": 21, "Ge 4s": 8, "the rest": 11}, "states_at_the_fermi_level_per_eV_per_atom_of_its_element": {"In 5s": 0.19, "In 5p": 0.29, "Ge 4s": 0.072, "Ge 4p": 0.25}}, "ground_state": {"method": "r²SCAN", "program": "our DFT code", "energy_above_hull_meV_per_atom": 109, "magnetic_order": "none"}, "notes_on_the_results": {"notes": ["Within 1.5 eV of the Fermi level the density of states, per eV and atom and averaged over about 0.1 eV, is highest (0.49) at the upper end of that range. Within 1.5 eV of the Fermi level it is lowest (0.22) at −0.30 eV."]}, "run_times": {"this_property": ["Our DFT code, r²SCAN single point with density of states (9 atoms, 324 k-points, 1,936-point k-mesh for the density of states): 16 s on 16 vCPUs (AMD EPYC)."]}}